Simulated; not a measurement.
{"formula": "Sc3Ni2Zn4", "space_group": "C2/m", "property": "orbital make-up of the electronic states", "method": {"name": "r²SCAN, with Löwdin's projections of the states", "program": "our DFT code", "known_error": "In our tests on 61 crystals, our DFT code and VASP agreed within 0.05 eV on a centre and 1 point on a share nine times in ten, but another choice of orbitals often changes a share by 10 to 60% of itself, and typically moves a centre by 0.1 eV, or by 0.3 for an early metal's d and 0.7 for a metal's p."}, "notes": ["Our DFT code projects the states on free atoms' orbitals, made orthogonal by Löwdin's method, and our own script averages over energy, so counts and shares are approximate.", "A shell's centre is the mean energy of the middle 80% of its filled states, over all its element's atoms, and its marks are the means around their 10% and 90% points. Its count includes its share of the bonds, so a formally empty shell has one too.", "In our tests against measurement (in arXiv:1505.05245 and arXiv:2007.11150), r²SCAN put the d states of Zn and Cd 1.6 to 3.2 eV too high.", "Energies are from the Fermi level, and states are counted down to −12 eV, or −17 for Sc 3d and Zn 3d. A shell may have gaps between its marks, so its centre is a mean and needn't be a level. Weight in a distant band can pull a mark far out, and the centre too.", "Densities of states are of both spins, and are converged to about 5%, except beside narrow peaks and in dips. Those at the Fermi level are averaged over about 0.1 eV, so beside a steep edge they take in its tail.", "The rest of the states lies in shells that aren't named, such as most elements' outer s, or in no orbital, as between the atoms. Most metals' empty p shells aren't projected on, so their neighbours' counts and shares take in part of that weight.", "The d shell of Sc is wide enough to take in part of the neighbours' states, so its weight in the filled states and at the Fermi level can be too high."], "values": {"filled_shells": {"Sc 3d": {"electrons_per_atom": 2.1, "centre_eV": -1.81, "lower_mark_eV": -5.0, "upper_mark_eV": -0.3}, "Ni 3d": {"electrons_per_atom": 8.9, "centre_eV": -1.84, "lower_mark_eV": -2.7, "upper_mark_eV": -1.2}, "Zn 3d": {"electrons_per_atom": 9.9, "centre_eV": -7.32, "lower_mark_eV": -7.7, "upper_mark_eV": -6.9}}, "states_at_the_fermi_level_per_eV_per_atom": 0.57, "mean_states_per_eV_per_atom_in_ranges_from_the_fermi_level": {"−1.5 to 0 eV": 0.68, "−0.3 to 0 eV": 0.63, "0 to 0.3 eV": 0.52, "0 to 1.5 eV": 0.65}, "shares_at_the_fermi_level_percent": {"Sc 3d": 46, "Ni 3d": 14, "Zn 3d": 1, "the rest": 39}, "states_at_the_fermi_level_per_eV_per_atom_of_its_element": {"Sc 3d": 0.78, "Ni 3d": 0.36, "Zn 3d": 0.009}}, "structure": {"cell": {"a": 9.879, "b": 4.198, "c": 7.897, "beta": 118.99}, "sites": [["Sc", "2a", 0, 0, 0], ["Sc", "4i", 0.3141, 0, 0.3688], ["Ni", "4i", 0.4168, 0, 0.7504], ["Zn", "4i", 0.018, 0, 0.356], ["Zn", "4i", 0.2891, 0, 0.9519]], "relaxed_in": "r²SCAN", "starting_structure": "a calculated one from the Alexandria database"}, "ground_state": {"method": "r²SCAN", "program": "our DFT code", "energy_above_hull_meV_per_atom": 53, "magnetic_order": "none"}, "notes_on_the_results": {"notes": ["Within 1.5 eV of the Fermi level the density of states, per eV and atom and averaged over about 0.1 eV, is highest (1.63) at the lower end of that range. Within 1.5 eV of the Fermi level it is lowest (0.49) at the upper end of that range."]}, "run_times": {"this_property": ["Our DFT code, r²SCAN single point with density of states (9 atoms, 10×10×10 k-mesh, 18×18×18 k-mesh for the density of states): 84 s on 16 vCPUs (AMD EPYC)."]}}